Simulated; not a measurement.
{"formula": "LiGa", "space_group": "Fd-3m", "property": "Seebeck coefficient against doping and temperature", "of": {"carriers": "electrons"}, "method": {"name": "Boltzmann equation at a constant relaxation time, on HSE06's bands with spin–orbit coupling, as our own script fitted them to its levels and r²SCAN's", "program": "The DFT code and BoltzTraP2 26.3.1", "known_error": "In our tests on five undoped semimetals at 300 K, it had the wrong sign in two, and missed the measured coefficients by 8 to 79 μV/K, while it gave another, Fe₂VAl, a false gap of about 1 eV. In later tests with the DFT code on ScAs and WSi₂, whose bands overlap by over 1 eV, it had the right signs, and missed their small coefficients by up to 7 μV/K. Our only test on a doped crystal whose bands overlap by over 0.1 eV in r²SCAN was Cu₃SbSe₄, which is really a semiconductor, and there it missed measured coefficients by up to 370 μV/K."}, "notes": ["BoltzTraP2 interpolated the bands from 668 k-points that symmetry leaves distinct, and misses further points near the edges by about 3 meV.", "Each mass is that of one parabolic band with as many electrons and the same conductivity or Seebeck coefficient. Those are of the electrons alone, and count the undoped crystal's own among them.", "While one sign of carrier conducts, the coefficient depends on how the relaxation time changes with energy, and not on its length. The second set of values has scattering in proportion to the density of states, which in doped crystals missed measurements by more, nearly always falling short, and sometimes had the wrong sign. Among undoped semimetals it had the measured sign in CoSi, NbP, NbAs, TaAs and ScAs, but on r²SCAN's bands not in Fe₂VAl.", "Doping only moves the Fermi level in the static crystal's bands, which is crude at 10²¹ per cm³. Phonon drag and polarons are left out, and whether the crystal can be so doped or so heated isn't calculated."], "caution": "Some of these results are doubtful; see the notes after them.", "structure": {"origin_choice": 2, "cell": {"a": 6.171}, "sites": [["Li", "8a", 0.125, 0.125, 0.125], ["Ga", "8b", 0.375, 0.375, 0.375]], "relaxed_in": "r²SCAN", "starting_structure": "a measured one from the Crystallography Open Database"}, "values": {"net_doping_per_cm3": [1e+18, 1e+19, 1e+20, 1e+21], "seebeck_coefficient_microvolt_per_K": {"300 K": [-2, -3, -11, -43], "600 K": [1, 0, -10, -70], "900 K": [0, -1, -11, -81]}, "seebeck_coefficient_with_scattering_by_density_of_states_microvolt_per_K": {"300 K": [113, 113, 112, 2], "600 K": [95, 96, 104, 80], "900 K": [80, 81, 88, 104]}, "conductivity_over_relaxation_time_1e18_per_ohm_m_s": {"300 K": [75, 75, 76, 110], "600 K": [91, 91, 91, 120], "900 K": [110, 110, 110, 140]}, "undoped_seebeck_coefficient_microvolt_per_K": {"300 K": -2, "600 K": 1, "900 K": 1}, "undoped_seebeck_coefficient_with_scattering_by_density_of_states_microvolt_per_K": {"300 K": 112, "600 K": 95, "900 K": 80}, "undoped_conductivity_over_relaxation_time_1e18_per_ohm_m_s": {"300 K": 75, "600 K": 91, "900 K": 110}, "undoped_carriers_of_each_sign_per_cm3": {"300 K": 1.9e+20, "600 K": 2.4e+20, "900 K": 3.1e+20}, "fermi_level_above_the_conduction_band_bottom_eV": {"300 K": [0.04, 0.04, 0.06, 0.15], "600 K": [0.01, 0.01, 0.03, 0.13], "900 K": [-0.03, -0.03, -0.01, 0.11]}, "conductivity_mass_in_electron_masses": {"300 K": [0.39, 0.39, 0.39, 0.38], "600 K": [0.38, 0.38, 0.38, 0.37], "900 K": [0.37, 0.37, 0.37, 0.36]}, "seebeck_mass_in_electron_masses": {"300 K": [2.8, 2.8, 2.8, 3.0], "600 K": [3.0, 3.0, 3.0, 3.1], "900 K": [3.1, 3.1, 3.1, 3.1]}, "highest_power_factor_over_relaxation_time_1e10_W_per_m_K2_s": {"300 K": 20, "600 K": 59, "900 K": 89}, "doping_at_that_power_factor_per_cm3": {"300 K": 1e+21, "600 K": 1e+21, "900 K": 1e+21}, "seebeck_coefficient_at_that_power_factor_microvolt_per_K": {"300 K": -43, "600 K": -70, "900 K": -81}, "overlap_of_these_bands_eV": 0.33}, "ground_state": {"method": "r²SCAN", "program": "dft", "energy_above_hull_meV_per_atom": 11, "magnetic_order": "none"}, "notes_on_the_results": {"notes": ["The bands are r²SCAN's, corrected by a fit to HSE06's own levels at 58 k-points. Near the edges the fit misses a point that is left out of it by about 6 meV, on average.", "The bands have an overlap of 0.33 eV, against an overlap of 0.38 eV in r²SCAN with spin–orbit coupling. A narrow gap or an overlap can change much with the method, and these results with it.", "Within 0.3 eV of their bottom, the conduction bands have minima at a point near k = (0.9, 0, 0) (6 valleys) and at L (4 valleys, 0.18 eV higher). Here k is in the reciprocal axes of the conventional cell. Valleys with a barrier of under 15 meV between them count as one.", "If the real crystal has a gap, even HSE06 may leave it too narrow or closed, since the structure was relaxed without one, which can move the bonds that set it.", "The undoped crystal's own electrons and holes change the coefficient by 10 μV/K or more up to 10²¹ per cm³ at 300 K, up to 10²¹ at 600 K and up to 10²¹ at 900 K, and the second set's often at heavier doping and lower temperature too. Those values, of which some even have their sign reversed, hang on the overlap, and on giving electrons and holes the same relaxation time.", "The undoped values hang on the overlap, and the coefficient above all on the assumption that electrons and holes have the same relaxation time. At 300 K the two sets disagree even in its sign, so the bands alone don't settle it.", "The highest power factor is sought among the dopings of 10¹⁷ to 10²¹ per cm³ that give the coefficient the carriers' own sign, and leave the Fermi level within 0.5 eV of the overlap. At 300, 600 and 900 K it is still rising at one of those limits. At 300, 600 and 900 K its coefficient is under 100 μV/K in size, so the carriers' own conduction of heat would leave a poor thermoelectric."]}, "run_times": {"this_property": ["r²SCAN+SOC single point with band energies, 5 runs (4 atoms, 1,024 k-points): from 7 s (bands at 10 k-points) to 9 s (bands at 57 k-points) on 4 vCPUs (Intel Xeon), summing to 38 s.", "r²SCAN+SOC single point with band energies, 3 runs (4 atoms, 1,024 k-points): from 6 s (bands at 249 k-points) to 8 s (bands at 246 k-points) on 16 vCPUs (AMD EPYC), summing to 22 s.", "Gaussian-process model of a hybrid's correction to the bands, 3 runs: 2 s each on 4 vCPUs (AMD EPYC), summing to 6 s.", "HSE06+SOC single point with band energies, 2 runs (4 atoms, 5×5×5 k-mesh, light settings): 16 s (bands at 20 k-points) and 23 s (bands at 28 k-points) on 16 vCPUs.", "BoltzTraP2, band interpolation and Boltzmann transport (4 atoms, 7 bands, 668 irreducible k-points): 37 s on 4 vCPUs (AMD EPYC).", "BoltzTraP2, band interpolation and search for valleys (4 atoms, 7 bands, 668 irreducible k-points): 40 s on 4 vCPUs (AMD EPYC).", "Together these used 24 vCPU-minutes."]}}